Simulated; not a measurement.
{"formula": "C4H4N2O2", "space_group": "Pbca", "property": "orbital make-up of the electronic states", "method": {"name": "r²SCAN+rVV10, with Löwdin's projections of the states", "program": "our DFT code", "known_error": "In our tests on 61 crystals, our DFT code and VASP agreed within 0.05 eV on a centre and 1 point on a share nine times in ten, but another choice of orbitals often changes a share by 10 to 60% of itself, and typically moves a centre by 0.1 eV, or by 0.3 for an early metal's d and 0.7 for a metal's p."}, "notes": ["Our DFT code projects the states on free atoms' orbitals, made orthogonal by Löwdin's method, and our own script averages over energy, so counts and shares are approximate.", "A shell's centre is the mean energy of the middle 80% of its filled states, over all its element's atoms, and its marks are the means around their 10% and 90% points. Its count includes its share of the bonds, so a formally empty shell has one too.", "What a shell has below the lowest energy that is counted, as in the 2s bands of N, O and F, is left out, so its count can be short.", "Energies are from the valence-band top, and states are counted down to −12 eV. A shell may have gaps between its marks, so its centre is a mean and needn't be a level. Weight in a distant band can pull a mark far out, and the centre too.", "The shares of the highest filled and the lowest empty state are means over any states that are degenerate with them. Those within 0.3 eV can differ, since a flatter band nearby can outweigh that state.", "The rest of the states lies in shells that aren't named, such as most elements' outer s, or in no orbital, as between the atoms.", "The remaining notes are on the crystal's structure and ground state.", "In a crystal of molecules, the gap in r²SCAN+rVV10 was typically 35 to 45% narrower than by G₀W₀ in our tests."], "structure": {"cell": {"a": 6.164, "b": 10.707, "c": 6.981}, "sites": [["C", "8c", 0.0984, 0.0119, 0.0671], ["C", "8c", 0.2017, 0.6089, 0.6082], ["H", "8c", 0.0935, 0.1531, 0.2352], ["H", "8c", 0.2186, 0.0681, 0.9901], ["O", "8c", 0.0317, 0.0687, 0.2373], ["N", "8c", 0.2207, 0.2034, 0.6464]], "relaxed_in": "r²SCAN+rVV10", "starting_structure": "a measured one from the Crystallography Open Database"}, "values": {"filled_shells": {"C 2p": {"electrons_per_atom": 2.5, "centre_eV": -5.09, "lower_mark_eV": -9.8, "upper_mark_eV": -2.0}, "H 1s": {"electrons_per_atom": 0.5, "centre_eV": -5.71, "lower_mark_eV": -9.3, "upper_mark_eV": -1.8}, "O 2p": {"electrons_per_atom": 4.7, "centre_eV": -3.36, "lower_mark_eV": -7.6, "upper_mark_eV": -0.5}, "N 2p": {"electrons_per_atom": 3.5, "centre_eV": -2.9, "lower_mark_eV": -4.4, "upper_mark_eV": -1.8}}, "shares_within_0.3_eV_of_the_valence_band_top_percent": {"O 2p": 77, "C 2p": 13, "N 2p": 5, "H 1s": 1, "the rest": 4}, "shares_within_0.3_eV_of_the_conduction_band_bottom_percent": {"C 2p": 47, "N 2p": 37, "O 2p": 5, "H 1s": 2, "the rest": 10}, "shares_of_the_highest_filled_state_percent": {"O 2p": 78, "C 2p": 13, "N 2p": 3, "H 1s": 1, "the rest": 4}, "shares_of_the_lowest_empty_state_percent": {"C 2p": 48, "N 2p": 37, "O 2p": 5, "H 1s": 1, "the rest": 10}}, "ground_state": {"method": "r²SCAN+rVV10", "program": "our DFT code", "energy_above_hull_meV_per_atom": 373, "magnetic_order": "none"}, "notes_on_the_results": {"notes": ["The remaining notes are on the crystal's structure and ground state.", "Its volume ends 6% smaller than in the measured structure from which it began. The calculation leaves out thermal and zero-point expansion.", "Another structure of this formula, a measured one (COD 2233232) in space group Pna2_1, made of separate C₄H₄O₂N₂ molecules whose atoms are bonded differently, lies 225 meV per atom below the crystal."]}, "run_times": {"this_property": ["Our DFT code, r²SCAN+rVV10 single point with density of states (48 atoms, 48 k-points, 432-point k-mesh for the density of states): 94 s on 16 vCPUs (Intel Xeon)."]}}